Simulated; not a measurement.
{"material": "amorphous Zr₀.₈Hf₀.₂O₂ on SiGe", "family": "amorphous insulators on silicon, germanium and other cubic channels", "design": {"channel": "SiGe", "host": "Zr", "guest": "Hf", "share": 0.2, "nitrogen": 0}, "what": "one periodic stack of amorphous Zr₀.₈Hf₀.₂O₂ and SiGe(001), with two interfaces", "formula": "Hf8Zr32Ge44O96Si44", "method": "A stack is periodic, with two abrupt interfaces on SiGe(001), and has no native oxide, interlayer, hydrogen or fixed charge. The insulator has just enough extra anions to take the electrons of the faces' cut bonds. The channel is an unstrained, ordered cell of eight atoms, and not a random alloy. The insulator was melted and quenched between the faces by the learned potential PET-MAD, with every mass set to 25 u, under restraints that keep the channel whole, its back bonds free of anions, the anions apart and the film unpolarised. Then r²SCAN relaxed it for up to about eight steps at one k-point, with the channel's inner planes held, and lined up the two sides by the potentials at their atoms. The insulator's edges are medians over 6 cells of the glass alone, which PET-MAD quenched and r²SCAN relaxed. They are from PBE0 with 1/ε∞ of exact exchange, in one snapshot of PET-MAD's zero-point and 300 K vibrations. The channel's edges are HSE06's at r²SCAN's lattice, with the valence edge raised as spin–orbit coupling raises r²SCAN's. The code is our DFT code, but for the channel's lattice and spin–orbit shift and the glass's ε∞, which are VASP's.", "check_against_measurements": {"summary": "This method failed its check, against internal photoemission from one group on 12 channels and photoemission from seven groups on silicon. Between channels, a change in the insulator's conduction edge over the channel's valence edge was 0.68 eV off (root mean square), where 0.5 was allowed and predicting no change gives 0.70. A change of insulator was 0.69 eV off for electrons, against 0.64, and 0.87 for holes, against 0.92. Without silica, both were about twice as far off as predicting no change. Against internal photoemission, the conduction edges of insulators other than silica lay 0.5 eV too low on silicon, on average, and 0.5 eV too high on germanium. Barriers for holes were 0.7 eV too high on average, and Al₂O₃'s and HfO₂'s on silicon 0.9 to 2.3 eV too high. Nine of the alloy channels weren't compared, SiGe among them. The channel's gap, which the barrier for electrons subtracts, is unchecked, as are the density, the permittivity and the bonds.", "properties": {}}, "caveats": ["The potential feels no long-range field, and it sets where the ions near the interface end up, and so the interface's dipole. Melting eight pairs again in r²SCAN moved their mean barriers by up to 0.7 eV, and the standard errors leave that out.", "A stack has a gap if r²SCAN gives it over 0.3 eV at its one k-point. The others are averaged in, and the mean is unsound if they are the majority.", "By our own rule, a cell is partly crystallised if its cations' strongest Bragg peak is over half a perfect crystal's. Glassy ones have 0.15 to 0.4 of it, and some lie between.", "The hybrid's gaps of these glasses can miss those of real films by about 2 eV either way. Silica's is 9.9 eV against a measured 8.9 (Afanas'ev and Stesmans, 2000)."], "this_stack": {"electron_barrier_ev": 2.31, "hole_barrier_ev": 2.333, "r2scan_gap_at_one_k_point_ev": 0.625}, "mean_of_all_stacks": {"electron_barrier_ev": 1.478, "hole_barrier_ev": 3.165, "percent_with_a_gap": 90.0}, "partly_crystallised": false, "strongest_bragg_peak_of_the_cations": 0.261, "mean_atom_of_the_channel_faces": {"bonds_to_insulator_anions": 1.938, "bonds_to_insulator_cations": 0.0, "bonds_along_the_face": 0.0, "share_with_under_four_bonds": 0.062}, "largest_force_left_ev_angstrom": 0.041, "quench_ps": 13.8, "structure_from_learned_potential": {"lattice_angstrom": [[11.106, 0.0, 0.0], [0.0, 11.106, 0.0], [0.0, 0.0, 31.119]], "sites_fractional": [["Si", 0.9904, 0.9859, 0.4516], ["Ge", 0.2804, 0.2627, 0.4463], ["Si", 0.0338, 0.5182, 0.4499], ["Ge", 0.2381, 0.7418, 0.4451], ["Si", 0.5301, 0.0089, 0.4423], ["Ge", 0.7216, 0.2344, 0.4496], ["Si", 0.4785, 0.4834, 0.4383], ["Ge", 0.7767, 0.7795, 0.4511], ["Si", 0.1255, 0.3737, 0.4038], ["Ge", 0.3862, 0.1175, 0.4005], ["Si", 0.1152, 0.8779, 0.4022], ["Ge", 0.3715, 0.6247, 0.3975], ["Si", 0.6187, 0.3708, 0.3996], ["Ge", 0.8802, 0.1249, 0.4068], ["Si", 0.6356, 0.8744, 0.3996], ["Ge", 0.884, 0.6228, 0.4071], ["Si", 0.0023, 0.2484, 0.3598], ["Ge", 0.2451, 0.9997, 0.3581], ["Si", 0.0004, 0.7471, 0.3581], ["Ge", 0.2422, 0.4963, 0.3556], ["Si", 0.502, 0.2473, 0.3554], ["Ge", 0.7537, 0.0064, 0.357], ["Si", 0.5059, 0.7505, 0.3573], ["Ge", 0.7493, 0.5031, 0.3596], ["Si", 0.1223, 0.125, 0.3123], ["Ge", 0.3778, 0.375, 0.3123], ["Si", 0.1223, 0.625, 0.3123], ["Ge", 0.3778, 0.875, 0.3123], ["Si", 0.6223, 0.125, 0.3123], ["Ge", 0.8778, 0.375, 0.3123], ["Si", 0.6223, 0.625, 0.3123], ["Ge", 0.8778, 0.875, 0.3123], ["Si", 0.0027, 0.0, 0.2677], ["Ge", 0.2472, 0.25, 0.2677], ["Si", 0.0027, 0.5, 0.2677], ["Ge", 0.2472, 0.75, 0.2677], ["Si", 0.5027, 0.0, 0.2677], ["Ge", 0.7472, 0.25, 0.2677], ["Si", 0.5027, 0.5, 0.2677], ["Ge", 0.7472, 0.75, 0.2677], ["Si", 0.1223, 0.375, 0.2231], ["Ge", 0.3778, 0.125, 0.2231], ["Si", 0.1223, 0.875, 0.2231], ["Ge", 0.3778, 0.625, 0.2231], ["Si", 0.6223, 0.375, 0.2231], ["Ge", 0.8778, 0.125, 0.2231], ["Si", 0.6223, 0.875, 0.2231], ["Ge", 0.8778, 0.625, 0.2231], ["Si", 0.0027, 0.25, 0.1784], ["Ge", 0.2472, 0.0, 0.1784], ["Si", 0.0027, 0.75, 0.1784], ["Ge", 0.2472, 0.5, 0.1784], ["Si", 0.5027, 0.25, 0.1784], ["Ge", 0.7472, 0.0, 0.1784], ["Si", 0.5027, 0.75, 0.1784], ["Ge", 0.7472, 0.5, 0.1784], ["Si", 0.1223, 0.125, 0.1338], ["Ge", 0.3778, 0.375, 0.1338], ["Si", 0.1223, 0.625, 0.1338], ["Ge", 0.3778, 0.875, 0.1338], ["Si", 0.6223, 0.125, 0.1338], ["Ge", 0.8778, 0.375, 0.1338], ["Si", 0.6223, 0.625, 0.1338], ["Ge", 0.8778, 0.875, 0.1338], ["Si", 0.0094, 0.9952, 0.0874], ["Ge", 0.2514, 0.246, 0.0871], ["Si", 0.0088, 0.4974, 0.0912], ["Ge", 0.2588, 0.7415, 0.0892], ["Si", 0.5056, 0.9978, 0.0895], ["Ge", 0.754, 0.2413, 0.091], ["Si", 0.5045, 0.5008, 0.0877], ["Ge", 0.7507, 0.7488, 0.0872], ["Si", 0.1262, 0.3781, 0.0447], ["Ge", 0.388, 0.1205, 0.0433], ["Si", 0.1428, 0.8702, 0.0455], ["Ge", 0.3893, 0.6275, 0.0384], ["Si", 0.6305, 0.3681, 0.0492], ["Ge", 0.8863, 0.1258, 0.0437], ["Si", 0.6255, 0.8797, 0.0431], ["Ge", 0.8943, 0.6247, 0.0468], ["Si", 0.9901, 0.2713, 0.0014], ["Ge", 0.2815, 0.9776, 0.9955], ["Si", 0.0365, 0.7323, 0.0041], ["Ge", 0.2333, 0.5166, 0.9957], ["Si", 0.5215, 0.2428, 0.0028], ["Ge", 0.7324, 0.0276, 0.9975], ["Si", 0.5001, 0.7754, 0.9946], ["Ge", 0.7837, 0.4702, 0.009], ["O", 0.781, 0.8083, 0.8199], ["O", 0.1775, 0.0841, 0.6122], ["O", 0.5952, 0.9764, 0.8723], ["O", 0.3449, 0.0334, 0.5527], ["Zr", 0.4789, 0.9259, 0.5447], ["O", 0.7228, 0.559, 0.5651], ["Zr", 0.0557, 0.4411, 0.5547], ["O", 0.886, 0.3638, 0.9854], ["O", 0.643, 0.1795, 0.7673], ["O", 0.2215, 0.0238, 0.9476], ["Zr", 0.6095, 0.3555, 0.7676], ["O", 0.7631, 0.9539, 0.6672], ["O", 0.115, 0.6159, 0.7328], ["O", 0.7337, 0.292, 0.502], ["Zr", 0.6562, 0.1208, 0.9049], ["Zr", 0.3585, 0.3617, 0.5394], ["Zr", 0.1139, 0.777, 0.6917], ["O", 0.393, 0.5829, 0.7414], ["Zr", 0.1739, 0.8596, 0.8306], ["O", 0.7895, 0.4787, 0.6507], ["O", 0.9691, 0.0026, 0.8966], ["O", 0.6179, 0.1529, 0.9763], ["Hf", 0.1188, 0.4987, 0.6809], ["O", 0.4348, 0.3566, 0.7901], ["O", 0.3093, 0.4604, 0.8614], ["Zr", 0.6065, 0.4077, 0.6678], ["O", 0.5003, 0.3186, 0.7117], ["Zr", 0.2023, 0.6072, 0.893], ["O", 0.0259, 0.2591, 0.8705], ["O", 0.119, 0.2612, 0.5635], ["O", 0.962, 0.8208, 0.9732], ["O", 0.7188, 0.6977, 0.7455], ["Zr", 0.4057, 0.3617, 0.9089], ["O", 0.2536, 0.9337, 0.7781], ["O", 0.838, 0.798, 0.5885], ["O", 0.7974, 0.7317, 0.9046], ["O", 0.3886, 0.3859, 0.4631], ["O", 0.7669, 0.2339, 0.8794], ["O", 0.3101, 0.1133, 0.724], ["O", 0.128, 0.6271, 0.4588], ["O", 0.8923, 0.8872, 0.4701], ["Zr", 0.1736, 0.0732, 0.5414], ["Zr", 0.317, 0.2913, 0.7418], ["O", 0.8827, 0.3802, 0.5782], ["O", 0.9042, 0.1028, 0.7453], ["Zr", 0.1022, 0.118, 0.9078], ["O", 0.7812, 0.2571, 0.6959], ["O", 0.9633, 0.9861, 0.5791], ["O", 0.7306, 0.9408, 0.7587], ["O", 0.2317, 0.4784, 0.5414], ["Hf", 0.0734, 0.5756, 0.7947], ["O", 0.4069, 0.8779, 0.9734], ["Zr", 0.9304, 0.2854, 0.7485], ["O", 0.3531, 0.6925, 0.9067], ["O", 0.262, 0.1957, 0.8025], ["O", 0.2242, 0.6353, 0.6587], ["O", 0.7059, 0.7424, 0.4995], ["Zr", 0.7038, 0.3734, 0.558], ["Zr", 0.6718, 0.5999, 0.9101], ["O", 0.0089, 0.3779, 0.8005], ["O", 0.1915, 0.0279, 0.8595], ["O", 0.9918, 0.4526, 0.4932], ["O", 0.98, 0.6234, 0.6617], ["O", 0.5766, 0.7326, 0.8539], ["Zr", 0.588, 0.6314, 0.5287], ["Hf", 0.7186, 0.0955, 0.7206], ["Zr", 0.393, 0.657, 0.6838], ["Hf", 0.0271, 0.0396, 0.6413], ["O", 0.6887, 0.4694, 0.7236], ["O", 0.0379, 0.9766, 0.8001], ["O", 0.2455, 0.3632, 0.6841], ["Hf", 0.0281, 0.8127, 0.5724], ["O", 0.7825, 0.5184, 0.8618], ["O", 0.8588, 0.1303, 0.6236], ["O", 0.4755, 0.9302, 0.4809], ["O", 0.1248, 0.6363, 0.9779], ["O", 0.152, 0.8881, 0.5381], ["Hf", 0.9367, 0.835, 0.9113], ["O", 0.5691, 0.7302, 0.9512], ["O", 0.0008, 0.625, 0.5709], ["O", 0.2428, 0.6656, 0.8253], ["O", 0.4904, 0.1951, 0.8877], ["O", 0.478, 0.7486, 0.5543], ["O", 0.0959, 0.7649, 0.8906], ["Hf", 0.1952, 0.2669, 0.625], ["Zr", 0.8397, 0.5914, 0.7097], ["Zr", 0.7334, 0.6303, 0.8076], ["O", 0.9585, 0.4206, 0.7047], ["O", 0.5466, 0.5733, 0.4701], ["O", 0.5824, 0.5271, 0.8027], ["Zr", 0.4707, 0.8166, 0.8973], ["O", 0.7252, 0.5252, 0.9617], ["Zr", 0.6057, 0.9018, 0.8094], ["O", 0.5595, 0.0054, 0.7061], ["O", 0.0681, 0.0635, 0.4849], ["O", 0.7545, 0.9957, 0.9431], ["O", 0.7915, 0.3366, 0.794], ["Zr", 0.1726, 0.3374, 0.8383], ["O", 0.2623, 0.2375, 0.8862], ["O", 0.0394, 0.2138, 0.6614], ["O", 0.7547, 0.7012, 0.6641], ["O", 0.6684, 0.3045, 0.615], ["O", 0.2762, 0.2181, 0.5012], ["O", 0.1115, 0.2432, 0.7447], ["O", 0.3544, 0.2939, 0.5969], ["O", 0.057, 0.2076, 0.963], ["O", 0.0778, 0.8455, 0.6319], ["Zr", 0.8454, 0.6234, 0.6115], ["O", 0.4713, 0.0317, 0.7962], ["Zr", 0.3895, 0.5392, 0.8024], ["O", 0.44, 0.322, 0.9715], ["Zr", 0.8743, 0.3603, 0.8504], ["O", 0.6174, 0.1135, 0.4612], ["O", 0.5158, 0.8204, 0.7626], ["O", 0.0312, 0.7529, 0.8063], ["Zr", 0.6573, 0.8253, 0.7018], ["O", 0.2916, 0.823, 0.7047], ["O", 0.0865, 0.9733, 0.7003], ["O", 0.5108, 0.7855, 0.6714], ["O", 0.6287, 0.9886, 0.5711], ["O", 0.8892, 0.5749, 0.7781], ["Hf", 0.4039, 0.9504, 0.7359], ["Zr", 0.7798, 0.9708, 0.6028], ["O", 0.2252, 0.4447, 0.783], ["Zr", 0.882, 0.3071, 0.6419], ["O", 0.5284, 0.441, 0.5424], ["Zr", 0.9053, 0.8736, 0.7759], ["O", 0.3642, 0.9012, 0.8571], ["O", 0.5366, 0.4748, 0.8992], ["O", 0.4965, 0.5334, 0.6522], ["O", 0.075, 0.5072, 0.8595], ["Zr", 0.1338, 0.0675, 0.7534], ["O", 0.9435, 0.7856, 0.7228], ["Zr", 0.3621, 0.0926, 0.846], ["O", 0.2595, 0.4737, 0.9415], ["O", 0.0825, 0.4187, 0.6229]]}, "structure_after_r2scan": {"lattice_angstrom": [[11.106, 0.0, 0.0], [0.0, 11.106, 0.0], [0.0, 0.0, 31.119]], "sites_fractional": [["Si", 0.9809, 0.9912, 0.4508], ["Ge", 0.2745, 0.2698, 0.4463], ["Si", 0.0236, 0.5176, 0.4485], ["Ge", 0.2182, 0.7275, 0.4319], ["Si", 0.5242, 0.0129, 0.4417], ["Ge", 0.714, 0.2375, 0.4495], ["Si", 0.4771, 0.483, 0.4383], ["Ge", 0.77, 0.7844, 0.4503], ["Si", 0.1205, 0.374, 0.4042], ["Ge", 0.3803, 0.1238, 0.4016], ["Si", 0.1077, 0.8865, 0.4009], ["Ge", 0.3763, 0.6237, 0.3953], ["Si", 0.6155, 0.3705, 0.3994], ["Ge", 0.8736, 0.131, 0.407], ["Si", 0.6313, 0.8782, 0.3998], ["Ge", 0.8762, 0.6262, 0.4075], ["Si", 0.0003, 0.2485, 0.359], ["Ge", 0.2463, 0.0011, 0.3575], ["Si", 0.9976, 0.7451, 0.3578], ["Ge", 0.2389, 0.494, 0.3553], ["Si", 0.4999, 0.2466, 0.3551], ["Ge", 0.7524, 0.0069, 0.3568], ["Si", 0.5073, 0.7537, 0.3562], ["Ge", 0.7476, 0.5019, 0.3591], ["Si", 0.1223, 0.125, 0.3123], ["Ge", 0.3778, 0.375, 0.3123], ["Si", 0.1223, 0.625, 0.3123], ["Ge", 0.3778, 0.875, 0.3123], ["Si", 0.6223, 0.125, 0.3123], ["Ge", 0.8778, 0.375, 0.3123], ["Si", 0.6223, 0.625, 0.3123], ["Ge", 0.8778, 0.875, 0.3123], ["Si", 0.0027, 0.0, 0.2677], ["Ge", 0.2472, 0.25, 0.2677], ["Si", 0.0027, 0.5, 0.2677], ["Ge", 0.2472, 0.75, 0.2677], ["Si", 0.5027, 0.0, 0.2677], ["Ge", 0.7472, 0.25, 0.2677], ["Si", 0.5027, 0.5, 0.2677], ["Ge", 0.7472, 0.75, 0.2677], ["Si", 0.1223, 0.375, 0.2231], ["Ge", 0.3778, 0.125, 0.2231], ["Si", 0.1223, 0.875, 0.2231], ["Ge", 0.3778, 0.625, 0.2231], ["Si", 0.6223, 0.375, 0.2231], ["Ge", 0.8778, 0.125, 0.2231], ["Si", 0.6223, 0.875, 0.2231], ["Ge", 0.8778, 0.625, 0.2231], ["Si", 0.0027, 0.25, 0.1784], ["Ge", 0.2472, 0.0, 0.1784], ["Si", 0.0027, 0.75, 0.1784], ["Ge", 0.2472, 0.5, 0.1784], ["Si", 0.5027, 0.25, 0.1784], ["Ge", 0.7472, 0.0, 0.1784], ["Si", 0.5027, 0.75, 0.1784], ["Ge", 0.7472, 0.5, 0.1784], ["Si", 0.1223, 0.125, 0.1338], ["Ge", 0.3778, 0.375, 0.1338], ["Si", 0.1223, 0.625, 0.1338], ["Ge", 0.3778, 0.875, 0.1338], ["Si", 0.6223, 0.125, 0.1338], ["Ge", 0.8778, 0.375, 0.1338], ["Si", 0.6223, 0.625, 0.1338], ["Ge", 0.8778, 0.875, 0.1338], ["Si", 0.0046, 0.9975, 0.0875], ["Ge", 0.2483, 0.2484, 0.0878], ["Si", 0.0041, 0.5004, 0.0914], ["Ge", 0.255, 0.7439, 0.0889], ["Si", 0.5008, 0.0, 0.0894], ["Ge", 0.7506, 0.243, 0.091], ["Si", 0.501, 0.5024, 0.0878], ["Ge", 0.7472, 0.751, 0.0878], ["Si", 0.1193, 0.3779, 0.0456], ["Ge", 0.3783, 0.1205, 0.0431], ["Si", 0.134, 0.8706, 0.0453], ["Ge", 0.3815, 0.626, 0.0378], ["Si", 0.6235, 0.3678, 0.0491], ["Ge", 0.8781, 0.1243, 0.0427], ["Si", 0.6179, 0.8782, 0.043], ["Ge", 0.8849, 0.6246, 0.0465], ["Si", 0.9819, 0.2733, 0.0028], ["Ge", 0.2685, 0.9783, 0.9956], ["Si", 0.0254, 0.7335, 0.0043], ["Ge", 0.2207, 0.5174, 0.9967], ["Si", 0.5114, 0.2435, 0.0033], ["Ge", 0.7202, 0.026, 0.9973], ["Si", 0.4874, 0.7765, 0.9952], ["Ge", 0.7739, 0.47, 0.0089], ["O", 0.7545, 0.8079, 0.8206], ["O", 0.1584, 0.0916, 0.6117], ["O", 0.5732, 0.9733, 0.8728], ["O", 0.3296, 0.0426, 0.5512], ["Zr", 0.4635, 0.9338, 0.5437], ["O", 0.707, 0.5643, 0.5649], ["Zr", 0.0368, 0.4503, 0.5551], ["O", 0.8798, 0.3668, 0.986], ["O", 0.6155, 0.1817, 0.7668], ["O", 0.2086, 0.0234, 0.9474], ["Zr", 0.581, 0.3568, 0.7671], ["O", 0.7338, 0.9568, 0.6678], ["O", 0.0868, 0.6188, 0.7335], ["O", 0.7217, 0.298, 0.5016], ["Zr", 0.6326, 0.117, 0.9053], ["Zr", 0.3408, 0.3731, 0.5401], ["Zr", 0.0882, 0.7822, 0.6918], ["O", 0.3649, 0.5851, 0.7417], ["Zr", 0.1501, 0.8593, 0.8311], ["O", 0.7639, 0.4837, 0.6506], ["O", 0.9496, 0.004, 0.899], ["O", 0.6069, 0.152, 0.9771], ["Hf", 0.0934, 0.5032, 0.6814], ["O", 0.4069, 0.3568, 0.7901], ["O", 0.2856, 0.4611, 0.8623], ["Zr", 0.5807, 0.4101, 0.6674], ["O", 0.4741, 0.3223, 0.7112], ["Zr", 0.179, 0.6077, 0.8947], ["O", 0.0024, 0.2608, 0.8722], ["O", 0.1018, 0.2693, 0.5629], ["O", 0.9457, 0.8178, 0.9736], ["O", 0.6918, 0.6997, 0.7465], ["Zr", 0.3849, 0.3607, 0.9093], ["O", 0.2273, 0.9371, 0.7792], ["O", 0.8153, 0.8035, 0.5897], ["O", 0.7776, 0.728, 0.9053], ["O", 0.3801, 0.3939, 0.463], ["O", 0.7419, 0.2286, 0.8785], ["O", 0.2832, 0.1166, 0.7245], ["O", 0.1242, 0.6239, 0.4585], ["O", 0.887, 0.8895, 0.4695], ["Zr", 0.159, 0.0821, 0.5413], ["Zr", 0.2878, 0.2938, 0.7421], ["O", 0.8642, 0.3833, 0.5787], ["O", 0.8781, 0.1092, 0.746], ["Zr", 0.0829, 0.1196, 0.9086], ["O", 0.7541, 0.26, 0.6958], ["O", 0.9392, 0.9909, 0.58], ["O", 0.7051, 0.9437, 0.7596], ["O", 0.2122, 0.4886, 0.5414], ["Hf", 0.0461, 0.5777, 0.7953], ["O", 0.3938, 0.8783, 0.9742], ["Zr", 0.9031, 0.2897, 0.7484], ["O", 0.3304, 0.6921, 0.9074], ["O", 0.2313, 0.1964, 0.8027], ["O", 0.1976, 0.6407, 0.6596], ["O", 0.6979, 0.7488, 0.4987], ["Zr", 0.6861, 0.3792, 0.5576], ["Zr", 0.6522, 0.5972, 0.911], ["O", 0.9822, 0.3756, 0.8017], ["O", 0.1684, 0.0271, 0.8602], ["O", 0.9781, 0.4588, 0.4924], ["O", 0.9551, 0.6281, 0.6623], ["O", 0.5529, 0.731, 0.8537], ["Zr", 0.5777, 0.6391, 0.5277], ["Hf", 0.6926, 0.0974, 0.7207], ["Zr", 0.3666, 0.6604, 0.6843], ["Hf", 0.0075, 0.0463, 0.6409], ["O", 0.6623, 0.4722, 0.7232], ["O", 0.011, 0.9782, 0.8009], ["O", 0.2202, 0.3684, 0.6847], ["Hf", 0.0063, 0.8196, 0.5724], ["O", 0.7563, 0.516, 0.8613], ["O", 0.8358, 0.133, 0.6254], ["O", 0.4642, 0.9361, 0.4798], ["O", 0.1135, 0.6376, 0.9779], ["O", 0.1316, 0.8981, 0.5397], ["Hf", 0.9138, 0.8359, 0.9123], ["O", 0.5508, 0.7281, 0.9512], ["O", 0.9788, 0.6315, 0.5712], ["O", 0.2188, 0.668, 0.826], ["O", 0.4667, 0.1918, 0.888], ["O", 0.4658, 0.7561, 0.5522], ["O", 0.0727, 0.7656, 0.8915], ["Hf", 0.1748, 0.275, 0.6249], ["Zr", 0.8115, 0.5933, 0.7102], ["Zr", 0.7052, 0.6299, 0.8081], ["O", 0.9325, 0.4226, 0.7035], ["O", 0.5456, 0.5758, 0.4687], ["O", 0.5541, 0.5286, 0.8023], ["Zr", 0.4481, 0.8155, 0.8976], ["O", 0.71, 0.518, 0.9612], ["Zr", 0.58, 0.9005, 0.8097], ["O", 0.5326, 0.0077, 0.7068], ["O", 0.0588, 0.0696, 0.4837], ["O", 0.7357, 0.9904, 0.943], ["O", 0.7637, 0.3394, 0.7937], ["Zr", 0.1468, 0.3395, 0.8393], ["O", 0.2393, 0.2378, 0.8861], ["O", 0.0172, 0.2215, 0.6595], ["O", 0.7298, 0.7058, 0.6649], ["O", 0.648, 0.3096, 0.6142], ["O", 0.2631, 0.2295, 0.5013], ["O", 0.0845, 0.2463, 0.7437], ["O", 0.3347, 0.306, 0.5975], ["O", 0.0492, 0.2099, 0.9643], ["O", 0.0565, 0.8516, 0.6318], ["Zr", 0.8236, 0.6306, 0.613], ["O", 0.4455, 0.033, 0.7965], ["Zr", 0.3619, 0.5409, 0.8026], ["O", 0.429, 0.3196, 0.9713], ["Zr", 0.8467, 0.3572, 0.8503], ["O", 0.6154, 0.1128, 0.4613], ["O", 0.4892, 0.8229, 0.7624], ["O", 0.0054, 0.754, 0.8074], ["Zr", 0.6301, 0.8278, 0.7028], ["O", 0.2656, 0.8258, 0.7059], ["O", 0.0616, 0.98, 0.7003], ["O", 0.486, 0.7867, 0.6713], ["O", 0.61, 0.9996, 0.5699], ["O", 0.8631, 0.5755, 0.7782], ["Hf", 0.377, 0.955, 0.7368], ["Zr", 0.7569, 0.9761, 0.6041], ["O", 0.1974, 0.4468, 0.7839], ["Zr", 0.8562, 0.3111, 0.6424], ["O", 0.5116, 0.4499, 0.5421], ["Zr", 0.8792, 0.8736, 0.7772], ["O", 0.3428, 0.9007, 0.8573], ["O", 0.5151, 0.4736, 0.8995], ["O", 0.4691, 0.5353, 0.6527], ["O", 0.0532, 0.5102, 0.8597], ["Zr", 0.1057, 0.0714, 0.7546], ["O", 0.919, 0.7909, 0.7235], ["Zr", 0.3366, 0.0933, 0.8459], ["O", 0.2425, 0.4719, 0.9426], ["O", 0.0674, 0.429, 0.6221]]}, "definitions": "The barrier for holes is the channel's valence edge less the insulator's, and that for electrons is the insulator's conduction edge less the channel's. By our own rule, the glass's valence edge passes over one filled level for every 20 anions, which in oxides usually puts it 0.2 to 0.7 eV under the highest, and with nitrogen can put it further. Its conduction edge passes over up to as many empty levels that are spread over fewer than ten atoms.", "run_times": ["r²SCAN and HSE06 on the channel's crystal in our DFT code (8 atoms): 40 s on 16 vCPUs (AMD EPYC).", "melt, quench and vibrations of the glass with PET-MAD, 6 runs (105 atoms): 776 to 2,480 s each on 4 vCPUs (AMD EPYC, Intel Xeon).", "r²SCAN relaxation of the glass in our DFT code, 6 runs (105 atoms): 126 to 591 s each on 16 vCPUs (AMD EPYC, Intel Xeon).", "levels of the glass in our DFT code, once with HSE06 and twice with dielectric-dependent PBE0, 6 runs (105 atoms): 230 to 538 s each on 16 vCPUs (AMD EPYC, Intel Xeon).", "melt and quench of the insulator on the channel with PET-MAD, 10 runs (224 atoms): 1,192 to 1,478 s each on 16 vCPUs (AMD EPYC).", "r²SCAN relaxation of the stack in our DFT code, 10 runs (224 atoms): 234 to 833 s each on 16 vCPUs (AMD EPYC, Intel Xeon)."]}